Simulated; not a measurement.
{"formula": "Na2HfSi2O7", "space_group": "P-1", "property": "point defect", "of": {"defect": "P on Si's site", "site": ["Si", "2i", 0.1867, 0.5606, 0.6643]}, "method": {"name": "HSE06 supercell at one k-point, with the atoms held where r²SCAN left them after a search in PBEsol, and corrected for its size", "program": "VASP 6.6.1, with our DFT code for the band gap and the permittivities, and pydefect 0.10.1 for the correction"}, "notes": ["VASP then ran HSE06 on four of the defect's structures and on the perfect cell, with the atoms held. Those are the states that were stable in r²SCAN or might become so, and the hybrid hasn't tested any other charge. The valence-band top is the perfect cell's highest level, moved by r²SCAN's step from its k-point to the true top, and the gap of 6.5 eV is HSE06's by our DFT code. These values leave out spin–orbit coupling, which hardly changes the ground state's gap.", "Only the nearest neighbours are listed, so longer bonds may be left out.", "The remaining notes are on the crystal's structure and ground state.", "The gap in r²SCAN is typically 20 to 30% too narrow, by our tests."], "caution": "Some of these results are doubtful; see the notes after them.", "structure": {"cell": {"a": 5.43, "b": 6.558, "c": 8.839, "alpha": 70.98, "beta": 87.72, "gamma": 86.04}, "sites": [["Na", "2i", 0.2399, 0.3875, 0.1057], ["Na", "2i", 0.2604, 0.1539, 0.5072], ["Hf", "2i", 0.2783, 0.7925, 0.2725], ["Si", "2i", 0.1867, 0.5606, 0.6643], ["Si", "2i", 0.2737, 0.8516, 0.8549], ["O", "2i", 0.0363, 0.0092, 0.7863], ["O", "2i", 0.0978, 0.5062, 0.326], ["O", "2i", 0.2196, 0.6139, 0.8348], ["O", "2i", 0.2167, 0.7804, 0.5138], ["O", "2i", 0.3218, 0.7849, 0.0438], ["O", "2i", 0.3879, 0.3713, 0.6627], ["O", "2i", 0.4738, 0.0701, 0.2463]], "relaxed_in": "r²SCAN", "starting_structure": "a calculated one from the Materials Cloud three-dimensional crystals database, as copied in the data set Massive Atomic Diversity"}, "values": {"host_band_gap_eV": 6.48, "stable_charges": [1, -1], "transition_levels": [{"charges": "+1/-1", "above_valence_band_eV": 5.02, "below_conduction_band_eV": 1.45}]}, "ground_state": {"method": "r²SCAN", "program": "our DFT code", "energy_above_hull_meV_per_atom": 0, "magnetic_order": "none"}, "notes_on_the_results": {"notes": ["Charges from +1 to −1 were calculated, in a supercell of 96 atoms whose images lie 10.6 Å apart. There, at one mean-value k-point, away from Γ, VASP relaxed 13 defect structures with PBEsol, and then, with r²SCAN, the best at each charge that the defect held. A relaxation stops, often at its first step in the second functional, once it is predicted to gain under 4 meV more in the first or 8 meV in the second, and that gain is counted. One that runs out of steps may have up to 50 meV left. The size correction (after Kumagai and Oba) uses a static permittivity of 8.0 to 12.0 by axis. Of two sites it is on the one that is lowest at a charge of +1, by 0.05 eV in PBEsol. Its other charges were started only there, and on another site its levels may differ.", "As the Fermi level rises through the gap, the defect's charge goes from +1 to −1. (+1/−1) lies 5.02 eV above the valence-band top and 1.45 eV below the conduction-band bottom. It takes more than one electron at once (negative U), and there the charge 0 lies 1.38 eV higher by a hydrogen-like estimate.", "Counting from the valence-band top, the study from r²SCAN's energies, in the same gap, has (+1/−1) at 4.91 eV.", "At a charge of +1, it has 4 O at 1.51 to 1.59 Å, where Si had 4 O at 1.60 to 1.67 Å. At a charge of −1, it has 3 O at 1.59 to 1.63 Å, where Si had 4 O at 1.60 to 1.67 Å (of which 1 O is now 3.48 Å away), and 2 O atoms have moved 1.8 to 2.0 Å off their sites.", "At a charge of +1 at least one starting structure didn't settle, or rearranged the whole cell, and is left out.", "HSE06 often makes so wide a gap too narrow, by a few tenths of an eV or, in the widest, by over 2 eV, so levels may lie further from one edge or both than is given, and one just inside the true gap may be missed."], "on_the_method": {"known_error": "Twenty donors' levels were 0.13 eV from measured ones on average, but the eight deeper than 0.1 eV were 0.3 off and the worst 1.2."}}, "run_times": {"this_property": ["Our DFT code, r²SCAN single point (24 atoms, 45 k-points): 7 s on 16 vCPUs (AMD EPYC).", "Our DFT code, HSE06 single point (24 atoms, 18 k-points): 53 s on 16 vCPUs (AMD EPYC).", "Our DFT code, r²SCAN single point with band energies (24 atoms, 72 k-points, bands at 4 k-points): 9 s on 16 vCPUs (AMD EPYC).", "Our DFT code, r²SCAN DFPT Γ-point phonons, permittivity and Born charges with their ground state (24 atoms, 45 k-points, further k-points of its own for the field's response): 70 s on 16 vCPUs (AMD EPYC).", "pydefect, finite-size charge corrections, 18 runs: 2 to 6 s each on 4 vCPUs, summing to 51 s.", "Its runs, timed or not, include those on the perfect crystal, and the semilocal search for the defect's structures."]}}